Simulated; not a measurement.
{"formula": "MgTe2", "space_group": "Pa-3", "property": "phonon spectrum", "method": {"name": "harmonic phonons by finite displacements in r²SCAN+rVV10", "program": "The DFT code for the forces and phonopy 4.13 for the interpolation, with our own scripts for the force constants and sums", "known_error": "In our tests of r²SCAN on insulators without moments, the highest optical frequency at Γ, without any longitudinal shift, was typically 1.3% from the measured one (91 crystals) and the entropy at 298 K 1.2% (62), with nine in ten within about 6 and 4%, but one soft polar mode was 30% too low."}, "notes": ["The force constants are from frozen waves at 4 distinct wavevectors, on a superlattice that is at least 14 Å across.", "The LO–TO splitting is from Born charges and ε∞ found by perturbation theory with r²SCAN.", "The optical frequencies at Γ are without the shift of the longitudinal modes.", "The sums over the modes are given whether or not the crystal survives to each temperature, and leave out anharmonicity and thermal expansion.", "An instability between the calculated wavevectors could be missed, as could a weak one to a uniform strain.", "The Debye temperature is that of a Debye spectrum with the same mean frequency, and can lie far from the usual one, which rests on the sound waves.", "The dispersion's lines are in the reciprocal axes of the conventional cell, and run from Γ up to the wave that doubles the primitive cell. A point with * is interpolated, which is least sure for the lowest branches, and can make a real mode imaginary. At ζ = 0 the longitudinal modes have their shift for that direction.", "The values leave out spin–orbit coupling.", "The remaining notes are on the crystal's structure and ground state.", "The gap in r²SCAN+rVV10 is typically 20 to 30% too narrow, by our tests."], "values": {"has_imaginary_modes": false, "highest_frequency_cm-1": 255, "optical_frequencies_at_gamma_cm-1": [61, 61, 63, 63, 63, 68, 81, 81, 81, 94, 94, 94, 108, 108, 108, 108, 108, 184, 186, 186, 186, 187, 187, 187, 198, 207, 207, 210, 210, 210, 223, 223, 223], "highest_longitudinal_frequency_at_gamma_cm-1": 255, "frequencies_at_zone_boundary_cm-1": {"X": [45, 45, 45, 45, 71, 71, 72, 72, 76, 76, 83, 83, 87, 87, 87, 87, 104, 104, 106, 106, 184, 184, 185, 185, 191, 191, 194, 194, 211, 211, 221, 221, 223, 223, 225, 225], "M": [59, 59, 59, 59, 68, 68, 68, 68, 73, 73, 73, 73, 91, 91, 91, 91, 98, 98, 98, 98, 185, 185, 185, 185, 193, 193, 193, 193, 217, 217, 217, 217, 233, 233, 233, 233], "R": [61, 61, 61, 61, 64, 64, 64, 64, 72, 72, 72, 72, 78, 78, 78, 78, 103, 103, 103, 103, 185, 185, 185, 185, 194, 194, 194, 194, 214, 214, 214, 214, 252, 252, 252, 252]}, "dispersion_cm-1": {"(ζ, 0, 0)": {"ζ = 0": [0, 0, 0, 61, 61, 63, 63, 63, 67, 81, 81, 81, 94, 94, 94, 108, 108, 108, 108, 108, 184, 186, 186, 186, 187, 187, 189, 198, 207, 207, 210, 210, 217, 223, 223, 255], "ζ = 1/4*": [25, 26, 44, 58, 59, 62, 66, 68, 71, 78, 78, 79, 92, 95, 97, 102, 102, 106, 106, 108, 184, 184, 185, 186, 189, 190, 190, 197, 208, 211, 211, 214, 219, 223, 224, 245], "ζ = 1/2": [45, 45, 45, 45, 71, 71, 72, 72, 76, 76, 83, 83, 87, 87, 87, 87, 104, 104, 106, 106, 184, 184, 185, 185, 191, 191, 194, 194, 211, 211, 221, 221, 223, 223, 225, 225]}, "(ζ, ζ, 0)": {"ζ = 0": [0, 0, 0, 61, 61, 63, 63, 63, 67, 81, 81, 81, 94, 94, 94, 108, 108, 108, 108, 108, 184, 186, 186, 186, 187, 187, 189, 198, 207, 207, 210, 210, 217, 223, 223, 255], "ζ = 1/4*": [35, 37, 57, 58, 59, 64, 65, 67, 74, 75, 78, 79, 91, 93, 96, 97, 102, 103, 105, 106, 184, 184, 185, 185, 190, 191, 191, 197, 210, 211, 215, 218, 220, 224, 225, 245], "ζ = 1/2": [59, 59, 59, 59, 68, 68, 68, 68, 73, 73, 73, 73, 91, 91, 91, 91, 98, 98, 98, 98, 185, 185, 185, 185, 193, 193, 193, 193, 217, 217, 217, 217, 233, 233, 233, 233]}, "(ζ, ζ, ζ)": {"ζ = 0": [0, 0, 0, 61, 61, 63, 63, 63, 67, 81, 81, 81, 94, 94, 94, 108, 108, 108, 108, 108, 184, 186, 186, 186, 187, 187, 189, 198, 207, 207, 210, 210, 217, 223, 223, 255], "ζ = 1/4*": [42, 42, 58, 58, 59, 65, 69, 70, 70, 77, 77, 77, 89, 89, 94, 97, 97, 102, 102, 106, 184, 184, 185, 185, 190, 192, 192, 196, 211, 211, 217, 217, 227, 227, 231, 248], "ζ = 1/2": [61, 61, 61, 61, 64, 64, 64, 64, 72, 72, 72, 72, 78, 78, 78, 78, 103, 103, 103, 103, 185, 185, 185, 185, 194, 194, 194, 194, 214, 214, 214, 214, 252, 252, 252, 252]}}, "density_of_states": {"bin_width_cm-1": 20, "percent_of_modes": [0, 2, 8, 21, 15, 9, 0, 0, 0, 22, 11, 8, 3]}, "mean_frequency_cm-1": 134, "mean_frequency_by_element_cm-1": {"Mg": 200, "Te": 102}, "debye_temperature_of_the_mean_frequency_K": 258, "widest_gap_cm-1": 76, "branch_groups": [{"branches": 20, "range_cm-1": [0, 108], "kinetic_energy_percent": {"Te": 94}}, {"branches": 8, "range_cm-1": [184, 198], "kinetic_energy_percent": {"Te": 56, "Mg": 44}}, {"branches": 8, "range_cm-1": [207, 255], "kinetic_energy_percent": {"Mg": 92}}], "zero_point_energy_meV_per_atom": 25.0, "vibrational_free_energy_meV_per_atom": {"50 K": 24, "100 K": 18, "200 K": -7, "298 K": -43, "600 K": -197, "1000 K": -461}, "vibrational_entropy_J_per_K_mol_atoms": {"50 K": 6.2, "100 K": 16.1, "200 K": 30.5, "298 K": 39.8, "600 K": 56.9, "1000 K": 69.5}, "isochoric_heat_capacity_J_per_K_mol_atoms": {"50 K": 10.4, "100 K": 18.1, "200 K": 22.7, "298 K": 23.9, "600 K": 24.7, "1000 K": 24.8}, "isochoric_specific_heat_at_298_K_J_per_g_K": 0.257, "mean_on_site_force_constant_N_per_m": {"Mg": 60, "Te": 96}, "rms_displacement_along_one_axis_at_298_K_Å": {"Mg": 0.12, "Te": 0.102}, "rms_displacement_along_one_axis_at_0_K_Å": {"Mg": 0.063, "Te": 0.04}}, "structure": {"cell": {"a": 7.044}, "sites": [["Mg", "4a", 0, 0, 0], ["Te", "8c", 0.3868, 0.3868, 0.3868]], "relaxed_in": "r²SCAN+rVV10", "starting_structure": "a measured one from the Crystallography Open Database"}, "ground_state": {"method": "r²SCAN+rVV10", "program": "dft", "energy_above_hull_meV_per_atom": 0, "magnetic_order": "none"}, "notes_on_the_results": {"notes": ["The zone's boundary is listed only where a wave doubles the cell. The softest mode there has 91% of its kinetic energy on Te, and moves the atoms mostly across the wavevector."]}, "run_times": {"this_property": ["r²SCAN+rVV10 single point (12 atoms, 128 k-points): 13 s on 4 vCPUs (AMD EPYC).", "r²SCAN+rVV10 single point, 16 runs: from 17 s (12 atoms, 128 k-points) to 53 s (24 atoms, 64 k-points) on 16 vCPUs (AMD EPYC), summing to 9.9 min.", "r²SCAN DFPT permittivity and Born charges with their ground state (12 atoms, 5×5×5 k-mesh, further k-points of its own for the field's response): 15 s on 16 vCPUs (AMD EPYC).", "phonopy, phonon spectrum and thermal properties from given force constants (12 atoms): 2 s on 4 vCPUs (AMD EPYC).", "phonopy, phonon density of states from given force constants (12 atoms): 2 s on 4 vCPUs (AMD EPYC).", "phonopy, phonon dispersion from given force constants (12 atoms): 2 s on 4 vCPUs (AMD EPYC).", "Together these used 2.7 vCPU-hours."]}}